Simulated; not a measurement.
{"material": "P4₁2₁2 SiO₂(001) on Fm-3m NbN(100)", "what": "A dielectric film's permittivity, and the inverse capacitance of its ideal interface, calculated in r²SCAN+rVV10", "check_against_measurements": "The interface capacitance from this method failed its check against measurements, so it is only an ideal, abrupt interface's and shouldn't be taken for a real device's. On six measured capacitors it did worse than guessing, being about 60 m²/F too low for two of amorphous Al₂O₃, for which sapphire stood in, and from 7 too low to 9 too high for the others. The permittivities were far better than guessing, but also missed the bars that were set beforehand: the static one through a few crystals with soft modes, and the electronic one narrowly.", "cell": {"method": "Both lattices are from r²SCAN+rVV10 in VASP, and the electrode is strained to fit the film. This is the pair's smallest fit, whose faces needn't be those that would grow. The learned potential PET-MAD, with D3's dispersion, relaxed 32 placings and chose the endings and how the two lie. r²SCAN+rVV10 in our DFT code then relaxed the stack to 0.01 eV/Å, within any symmetry that it nearly had, and with the electrode's last 3 Å held where that potential left it. The DFT runs have no spin. It wasn't searched for unstable modes, and nothing tests whether the two would react.", "film": {"bulk_lattice_lengths_A": [4.954, 4.954, 6.855], "atoms": 90, "thickness_between_outer_atoms_A": 25.5, "plane_at_the_interface_before_relaxing": "2 O"}, "electrode": {"bulk_lattice_lengths_A": [4.404, 4.404, 4.404], "atoms": 50, "thickness_between_outer_atoms_A": 9.9, "plane_at_the_interface_before_relaxing": "5 Nb and 5 N", "strain_in_the_plane": "+0.6% and +0.6%"}, "shortest_distance_across": "1.74 Å, from the electrode's N to the film's Si"}, "with_frozen_ions": {"method": "r²SCAN+rVV10, with electrons and then holes drawn in by a charged sheet over the film. The ions are frozen.", "program": "our DFT code", "no_value": "The gate changed the filling of the film's own levels by more than our limit, which is 2% of the added carriers, with both electrons and holes. That says nothing of a real stack's leakage, since this functional's gaps are too narrow and the levels may belong to the film's cut faces."}, "bulk_crystal": {"method": "The dielectric response of the film's bulk crystal in r²SCAN+rVV10, along the film's normal, at 0 K and in a fixed cell", "program": "our DFT code", "known_error": "Against measurements, the electronic value was 5% too high on average (41 crystals). The static one was a median of 5% off (43), but up to 60% too high where a mode is soft, and over three times too high in rutile.", "pressure_at_this_lattice_GPa": -0.6, "static_permittivity": 3.85, "electronic_permittivity": 2.24}, "structure": {"about": "As relaxed above. The first 90 atoms are the film's.", "cell_in_the_plane_A": [[4.954, 4.954], [-4.954, 4.954]], "symbols": "O Si O O Si O O Si O O Si O O Si O O Si O O Si O O Si O O Si O O Si O O Si O O Si O O Si O O Si O O Si O O Si O O Si O O Si O O Si O O Si O O Si O O Si O O Si O O Si O O Si O O Si O O Si O O Si O O Si O O Si O Nb N Nb N Nb N Nb N Nb N Nb N Nb N Nb N Nb N Nb N Nb N Nb N Nb N Nb N Nb N Nb N Nb N Nb N Nb N Nb N Nb N Nb N Nb N Nb N Nb N", "positions_A": "-1.19 5.67 40.82; -2.69 5.70 40.50; 1.11 4.53 40.80; 1.47 2.05 40.14; 1.52 3.61 39.59; 3.03 3.83 39.05; 0.53 3.68 38.31; 3.89 4.00 37.69; -1.32 5.36 37.40; -1.51 7.85 36.60; -1.63 6.32 36.13; -3.14 6.06 35.61; -0.62 6.03 34.90; 0.96 0.86 34.26; 1.17 4.35 33.96; 1.40 1.88 33.09; 1.53 3.44 32.68; 3.05 3.72 32.21; 0.54 3.76 31.44; 3.92 3.95 30.87; -1.27 5.43 30.54; -1.50 7.90 29.69; -1.62 6.35 29.26; -3.13 6.05 28.77; -0.63 6.06 28.02; 0.93 0.86 27.44; 1.17 4.33 27.21; 1.37 1.88 26.27; 1.52 3.44 25.91; 3.04 3.75 25.44; 0.55 3.82 24.68; 3.88 3.93 24.08; -1.25 5.45 23.73; -1.65 7.91 22.93; -1.65 6.36 22.46; -3.10 5.91 21.91; -0.60 6.20 21.25; -4.01 5.84 20.57; 1.18 4.41 20.52; 1.43 2.02 19.54; 1.56 3.58 19.19; 3.10 3.98 18.77; 0.60 3.97 17.95; -1.19 8.41 17.40; -1.95 7.04 16.98; 0.76 6.79 42.38; 0.47 6.03 41.11; -3.55 4.39 40.41; 0.82 6.79 39.66; -3.55 3.24 39.22; -2.01 3.17 38.73; 0.51 8.80 38.01; -0.95 3.80 37.69; 3.66 5.47 37.11; -1.04 2.99 36.29; -1.49 1.50 35.86; 1.90 6.45 35.44; -0.60 1.05 34.59; 0.88 5.90 34.32; -3.76 4.30 33.75; 1.04 6.77 32.96; -3.53 3.31 32.50; -1.97 3.37 32.07; 0.52 8.67 31.23; -0.97 3.89 30.91; 3.73 5.47 30.37; -1.16 3.01 29.56; -1.51 1.50 29.12; 1.88 6.37 28.73; -0.62 1.09 27.83; 0.90 5.88 27.54; -3.84 4.31 26.91; 1.15 6.74 26.20; -3.54 3.29 25.69; -1.99 3.42 25.25; 0.48 8.56 24.41; -0.95 3.92 24.12; 3.78 5.46 23.56; -1.06 3.01 22.79; -1.45 1.51 22.33; 1.93 6.46 21.97; -0.60 1.10 21.02; 0.93 5.97 20.80; -3.88 4.41 19.85; 1.20 6.78 19.43; 1.48 8.22 18.79; -1.94 3.39 18.36; 0.48 8.29 17.46; -0.75 3.34 17.21; -0.42 1.73 16.93; 1.76 5.26 6.27; -0.23 6.25 6.00; -0.22 6.25 8.19; 1.76 5.26 8.38; 1.76 5.38 10.65; -0.30 6.29 10.44; -0.13 6.21 12.68; 1.73 5.10 12.84; 1.94 5.19 14.89; -0.19 6.18 14.90; 0.77 8.23 6.27; 3.74 4.27 6.00; 3.74 4.27 8.19; 0.77 8.23 8.38; 0.85 8.13 10.64; 3.74 4.26 10.60; 3.73 4.24 12.94; 0.74 8.26 12.83; 0.58 8.25 14.96; 3.65 4.29 15.88; -1.22 4.26 6.27; -3.20 5.26 6.00; -3.19 5.26 8.19; -1.21 4.27 8.38; -1.23 4.30 10.65; -3.23 5.20 10.45; -3.18 5.27 12.70; -1.19 4.20 12.73; -1.25 4.37 14.82; -3.20 5.23 14.96; -2.21 7.24 6.27; 0.77 3.28 6.00; 0.77 3.28 8.19; -2.20 7.24 8.38; -2.35 7.24 10.65; 0.75 3.41 10.39; 0.85 3.07 12.59; -2.10 7.19 12.82; -2.21 7.34 15.03; 0.81 3.22 14.81; -0.23 1.29 6.27; -2.21 2.29 6.00; -2.20 2.29 8.19; -0.22 1.30 8.38; -0.13 1.39 10.63; -2.09 2.30 10.40; 2.61 7.12 12.63; -0.29 1.23 12.82; -0.24 1.15 15.07; 2.67 7.20 14.82"}, "run_times": ["structure search with the learned potential PET-MAD and D3 (140 atoms): 646 s on 16 vCPUs (AMD EPYC).", "r²SCAN+rVV10 relaxation of the stack in our DFT code (140 atoms): 1,214 s on 16 vCPUs (AMD EPYC).", "r²SCAN+rVV10 gating of the stack with frozen ions in our DFT code, 2 runs (140 atoms): 590 to 803 s each on 16 vCPUs (AMD EPYC).", "r²SCAN+rVV10 dielectric response of the bulk crystal in our DFT code (12 atoms): 39 s on 16 vCPUs (AMD EPYC)."]}